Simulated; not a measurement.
{"formula": "MgO", "space_group": "Fm-3m", "property": "the electronic and static permittivities, Born charges and optical vibrations at Γ", "method": {"name": "the dielectric response, starting from the crystal as relaxed in HSE06", "program": "our DFT code", "run_in": "HSE06", "as_run": ["Our DFT code calculated the response to a field and the vibrations at Γ by perturbation theory in HSE06, for the relaxed crystal."], "by_quantity": ["birefringence: HSE06, of the electrons alone, at long wavelengths; in size", "refractive index: HSE06, of the electrons alone, at long wavelengths"], "in_general": "Perturbation theory gives the electronic permittivity and, except in most magnets, the Born charges. Where it can't take the ground state's functional, another stands in. Harmonic vibrations give the ions' part. Against measurements, r²SCAN's electronic permittivity was typically 5% off (HSE06's 2%), at worst 31% high or 66% low, and the top frequency 3%. Across 120 crystals, r²SCAN's static permittivity was typically 4% off below 20, and 21% above. Our DFT code gives the electrons' response and force constants. A repeat uses VASP. Our own scripts take slopes where runs give only forces or Berry phases, impose symmetry and sum rules, find the modes, and apply Gonze and Lee's formulas."}, "notes": ["Our DFT code calculated the response to a field and the vibrations at Γ by perturbation theory in HSE06, for the relaxed crystal."], "structure": {"cell": {"a": 4.202}, "sites": [["Mg", "4a", 0, 0, 0], ["O", "4b", 0.5, 0.5, 0.5]], "relaxed_in": "HSE06", "starting_structure": "a measured one from the Crystallography Open Database"}, "values": {"electronic_permittivity": 2.97, "static_permittivity": 10.0, "refractive_index": 1.724, "birefringence": 0, "lowest_optical_vibration_at_Γ_in_cm⁻¹": 393, "highest_vibration_at_Γ_without_the_longitudinal_shift_in_cm⁻¹": 393, "highest_vibration_at_Γ_with_the_longitudinal_shift_in_cm⁻¹": 722}, "notes_on_the_results": {"notes": ["Electronic permittivity ε∞, with the ions held: 2.97. Well below the gap and above the vibrations, the mean gives a refractive index of 1.724.", "Born charges in e, as means over directions: Mg +1.99, O −1.99.", "Static permittivity, with the ions free and the cell held: 10.0. The ions' part comes from the vibration at 393 cm⁻¹, whose kinetic energy is 60% O and 40% Mg.", "Optical vibrations at Γ, without the longitudinal shift, in cm⁻¹: 393* (×3). Those marked * are infrared-active. With the field that a long polar wave brings, the highest frequency in any direction is 722 cm⁻¹."]}, "run_times": {"this_calculation": ["Our DFT code, HSE06 DFPT Γ-point phonons with their ground state (2 atoms, 8×8×8 k-mesh): 10 s on 16 vCPUs (Intel Xeon).", "Our DFT code, HSE06 single point (2 atoms, 5×5×5 k-mesh): 5 s on 16 vCPUs (Intel Xeon).", "Our DFT code, HSE06 DFPT permittivity and Born charges with their ground state (2 atoms, 5×5×5 k-mesh, 6×6×6 k-mesh for the field's response in a reduced basis, 4×4×4 k-mesh for the exact exchange in that response): 8 s on 16 vCPUs (Intel Xeon).", "Together these used 6.1 vCPU-minutes."]}}